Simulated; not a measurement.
{"formula": "LaCuF5", "space_group": "C2/c", "property": "Bader charges", "method": {"name": "r²SCAN+U (U = 3 eV on Cu), with Bader's analysis of the density", "program": "our DFT code", "known_error": "In our tests on over 100 crystals, our DFT code's and VASP's mean charges of an element differed by 0.01 e in the median, and by about 0.3 e at most, in perchlorates, where our DFT code's match a calculation with all the electrons."}, "notes": ["A Bader charge is not an oxidation state: in a salt it's usually smaller, and in an alloy it also counts how the atoms share the space.", "Our own script averages the atoms' charges, and gives any maximum of the density on a bond between two like atoms of a non-metal or metalloid to those atoms.", "The remaining notes are on the crystal's structure and ground state.", "In our tests on five chlorides and bromides, the gap in r²SCAN with a U was up to 1.5 eV too narrow. We have tested no fluoride, whose gap may be several eV too narrow.", "r²SCAN+U can choose the wrong magnetic order, or give one to a crystal that really has none."], "structure": {"cell": {"a": 9.185, "b": 6.924, "c": 7.85, "beta": 115.01}, "sites": [["La", "4e", 0, 0.4411, 0.25], ["Cu", "4a", 0, 0, 0], ["F", "4e", 0, 0.0927, 0.25], ["F", "8f", 0.0156, 0.311, 0.9692], ["F", "8f", 0.2231, 0.0278, 0.6159]], "relaxed_in": "r²SCAN+U (U = 3 eV on Cu)", "starting_structure": "a calculated one from the Alexandria database"}, "values": {"mean_charges_e": {"La": 2.39, "Cu": 1.47, "F": -0.77}, "mean_basin_volumes_Å3": {"La": 18.7, "Cu": 9.1, "F": 16.4}}, "ground_state": {"method": "r²SCAN+U", "program": "our DFT code", "energy_above_hull_meV_per_atom": 101, "magnetic_order": "antiferromagnetic"}, "notes_on_the_results": {"notes": ["The basins leave out 3% of the cell, where the density is under 0.001 electrons per bohr³."]}, "run_times": {"this_property": ["Our DFT code, r²SCAN+U single point with Bader charges (14 atoms, 192 k-points, spin-polarised): 46 s on 16 vCPUs (AMD EPYC)."]}}